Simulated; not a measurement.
{"formula": "MoCo2Ir", "space_group": "Cmcm", "property": "electric field gradients and quadrupole couplings", "method": {"name": "r²SCAN", "program": "dft", "known_error": "These runs use the DFT code's usual PAW data, as the ground state did."}, "notes": ["The gradients are for atoms at rest. Vzz is the tensor's principal value of largest size. A coupling is the size of eQVzz/h, for the isotope's tabulated quadrupole moment Q (Stone, IAEA, INDC(NDS)-0833, 2021).", "Spin–orbit coupling is left out, which can move the gradients at and beside Ir. In our tests it moved some heavy elements' by next to nothing, and Bi's in Bi₂Se₃ by over half.", "The gradients are those of the magnetic state, whose order, uneven filling of the orbitals or slight distortion can give a site a gradient or an asymmetry that the structure's symmetry forbids. Where it makes a site's atoms differ, the largest is given. An NQR line leaves out the hyperfine field of that order, which would split it.", "The remaining notes are on the crystal's structure and ground state.", "r²SCAN puts the magnetic metals Cr, Fe and Co too low in energy beside many of their compounds, so one that has been made can seem unstable, most of all where that element is among its competing phases.", "r²SCAN can give a metal moments that are too large, or that the real one lacks, and can choose the wrong order."], "caution": "Some of these results are doubtful; see the notes after them.", "values": {"sites": {"Mo": {"Vzz_1e21_V_per_m2": -3.03, "asymmetry": 0.57, "isotope": "95Mo", "quadrupole_coupling_size_MHz": 1.61, "highest_NQR_line_MHz": 0.457}, "Co": {"Vzz_1e21_V_per_m2": 2.04, "asymmetry": 0.88, "isotope": "59Co", "quadrupole_coupling_size_MHz": 20.7, "highest_NQR_line_MHz": 4.07}, "Ir": {"Vzz_1e21_V_per_m2": -3.73, "asymmetry": 0.02, "Vzz_axis": "along c", "isotope": "191Ir", "quadrupole_coupling_size_MHz": 73.5, "highest_NQR_line_MHz": 36.8}}}, "structure": {"cell": {"a": 5.336, "b": 8.961, "c": 4.216}, "sites": [["Mo", "4c", 0, 0.1633, 0.25], ["Co", "8g", 0.2454, 0.9212, 0.25], ["Ir", "4c", 0, 0.6621, 0.25]], "relaxed_in": "r²SCAN", "starting_structure": "a calculated one from the Open Quantum Materials Database"}, "ground_state": {"method": "r²SCAN", "program": "dft", "energy_above_hull_meV_per_atom": 84, "magnetic_order": "antiferromagnetic"}, "notes_on_the_results": {"notes": ["By Löwdin's projections in the DFT code, Ir's d orbitals hold 7.96 electrons, and dxy + dx²−y² − (dxz + dyz)/2 − dz² is −0.01, with z along the axis of Vzz. These counts move charge from anions to cations, so they compare only between sites with like neighbours, and to about 0.03 electron. A positive imbalance makes Vzz more positive, but uneven p orbitals, which aren't counted, often outweigh it.", "The gradient at Ir is less sure than the known error says.", "At Mo and Co, a coarser mesh of k-points may change the gradient by up to a quarter, or by 0.04 × 10²¹ V/m² where it is small.", "Where the asymmetry is near 1, Vzz's sign and axis say little."]}, "run_times": {"this_property": ["r²SCAN single point with electric field gradients (16 atoms, 936 k-points, spin-polarised): 3.2 min on 16 vCPUs (Intel Xeon).", "r²SCAN single point with electric field gradients on a coarser k-mesh as a check (16 atoms, 432 k-points, spin-polarised): 66 s on 16 vCPUs (Intel Xeon).", "r²SCAN single point (16 atoms, 432 k-points, spin-polarised): 48 s on 16 vCPUs (AMD EPYC).", "Together these used 82 vCPU-minutes."]}}